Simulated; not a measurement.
{"formula": "Si2Se3S", "space_group": "Cm", "property": "Bader charges", "method": {"name": "r²SCAN+rVV10, with Bader's analysis of the density", "program": "our DFT code", "known_error": "In our tests on over 100 crystals, our DFT code's and VASP's mean charges of an element differed by 0.01 e in the median, and by about 0.3 e at most, in perchlorates, where our DFT code's match a calculation with all the electrons."}, "notes": ["A Bader charge is not an oxidation state: in a salt it's usually smaller, and in an alloy it also counts how the atoms share the space.", "Our own script averages the atoms' charges, and gives any maximum of the density on a bond between two like atoms of a non-metal or metalloid to those atoms.", "The remaining notes are on the crystal's structure and ground state.", "The gap in r²SCAN+rVV10 is typically 20 to 30% too narrow, by our tests."], "structure": {"cell": {"a": 11.294, "b": 5.759, "c": 5.855, "beta": 121.01}, "sites": [["Si", "4b", 0, 0.2467, 0], ["Se", "2a", 0.1248, 0, 0.3472], ["Se", "2a", 0.3727, 0, 0.0863], ["Se", "2a", 0.6225, 0, 0.9012], ["S", "2a", 0.8865, 0, 0.6876]], "relaxed_in": "r²SCAN+rVV10", "starting_structure": "a calculated one from the Open Quantum Materials Database"}, "values": {"mean_charges_e": {"Si": 2.37, "Se": -1.13, "S": -1.35}, "mean_basin_volumes_Å3": {"Si": 7.6, "Se": 37.8, "S": 34.5}}, "ground_state": {"method": "r²SCAN+rVV10", "program": "our DFT code", "energy_above_hull_meV_per_atom": 17, "magnetic_order": "none"}, "run_times": {"this_property": ["Our DFT code, r²SCAN+rVV10 single point with Bader charges (6 atoms, 245 k-points): 29 s on 4 vCPUs (Intel Xeon)."]}}